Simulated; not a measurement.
{"formula": "Mn2Co2GaGe", "space_group": "Pmc2_1", "property": "plasma frequency and Fermi velocity", "method": {"name": "r²SCAN", "program": "The DFT code and BoltzTraP2 26.3.1", "known_error": "In our tests on 28 metals, its plasma frequencies missed the measured ones by 13% in the median and were mostly too high, most of all in the magnets Fe and FeSn, at 1.7 and 2.6 times the measured."}, "notes": ["BoltzTraP2 interpolated the bands from 1512 irreducible k-points. The sums over the Fermi surface are at 300 K, without spin–orbit coupling. The plasma frequency is Drude's, unscreened. All electrons are taken to have one mean free path λ, which isn't calculated. Correlations that make electrons heavier are left out.", "These are the figures of the magnetic order that is given, and can change much with that order.", "The remaining notes are on the crystal's structure and ground state.", "r²SCAN puts the magnetic metals Cr, Fe and Co too low in energy beside many of their compounds, so one that has been made can seem unstable, most of all where that element is among its competing phases.", "r²SCAN can give a metal moments that are too large, or that the real one lacks, and can choose the wrong order.", "r²SCAN's large moments on Mn made several metals' volumes over 5% too large in our tests."], "caution": "The crystal's structure or ground state is in some doubt; see the notes after the results.", "structure": {"cell": {"a": 4.036, "b": 7.131, "c": 5.293}, "sites": [["Mn", "2a", 0, 0.007, 0], ["Mn", "2b", 0.5, 0.4961, 0.0237], ["Co", "2a", 0, 0.3164, 0.3091], ["Co", "2b", 0.5, 0.1743, 0.71], ["Ga", "2a", 0, 0.3442, 0.7845], ["Ge", "2b", 0.5, 0.1614, 0.2358]], "relaxed_in": "r²SCAN", "starting_structure": "a calculated one, made by putting other elements into a structure from the Materials Project or the Crystallography Open Database and relaxing it with the learned potential PET-OMat"}, "values": {"plasma_frequency_eV": 4.01, "rms_fermi_velocity_1e5_m_per_s": 4.11, "resistivity_times_mean_free_path_1e-16_ohm_m2": 14.3, "lowest_plasma_frequency_eV": 3.74, "highest_plasma_frequency_eV": 4.3, "resistivity_times_mean_free_path_along_best_axis_1e-16_ohm_m2": 10.6, "resistivity_times_mean_free_path_along_worst_axis_1e-16_ohm_m2": 18.5, "spin_polarisation_of_current_percent": 56}, "ground_state": {"method": "r²SCAN", "program": "dft", "energy_above_hull_meV_per_atom": 72, "magnetic_order": "ferromagnetic", "kind_of_order_is_decided_in_this_method": false}, "notes_on_the_results": {"notes": ["The plasma frequency is 4.30 eV along a, 3.97 along b and 3.74 along c, with a root mean square of 4.01.", "The resistivity times λ is 10.6 × 10⁻¹⁶ Ω m² along a, 16.3 along b and 18.5 along c, with a harmonic mean of 14.3.", "The mean plasma frequency is 3.54 eV for the majority spin and 1.89 eV for the minority spin, which add in squares. In these sums the two spins have 0.21 and 0.25 states per eV and atom, with root-mean-square velocities of 5.37 and 2.62 × 10⁵ m/s. With one relaxation time, the current's spin polarisation is 56%, in favour of the majority spin.", "The remaining notes are on the crystal's structure and ground state.", "The magnetic order is undecided, since the lowest states are too close to rank with confidence."]}, "run_times": {"this_property": ["r²SCAN single point with band energies, 11 runs (12 atoms, 560 k-points, spin-polarised): from 46 s (bands at 378 k-points) to 76 s (bands at 320 k-points) on 16 vCPUs, summing to 11 min.", "BoltzTraP2, band interpolation and Boltzmann transport, 4 runs (12 atoms, 15 bands): from 16 s (230 irreducible k-points) to 32 s (1,512 irreducible k-points) on 4 vCPUs (AMD EPYC), summing to 86 s.", "Together these used 3.1 vCPU-hours."]}}